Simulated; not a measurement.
{"formula": "MnF2", "space_group": "P4_2/mnm", "property": "the optical frequencies, with the atoms that move in each", "method": {"name": "lattice dynamics at Γ, starting from the crystal as relaxed in AM05", "program": "VASP 6.6.1", "run_in": "AM05", "as_run": ["VASP calculated the vibrations at Γ from displacements in AM05, for the relaxed crystal, in its magnetic order."], "in_general": "The harmonic frequencies at the zone centre of the primitive cell are calculated in the ground state's own method and magnetic order, for a metal or an insulator. They leave out the longitudinal shift, anharmonicity and the rest of the zone, so they can't show that a crystal is stable. Against 15 or more crystals' measurements, r²SCAN's and HSE06's highest frequency was typically 2 or 3% off, more if soft. Our DFT code gives the force constants, or VASP the forces on displaced atoms, from which our own scripts take them. The scripts impose the crystal's symmetry and the acoustic sum rule, and find the modes."}, "notes": ["VASP calculated the vibrations at Γ from displacements in AM05, for the relaxed crystal, in its magnetic order."], "structure": {"cell": {"a": 4.891, "c": 3.281}, "sites": [["Mn", "2a", 0, 0, 0], ["F", "4f", 0.3038, 0.3038, 0]], "relaxed_in": "AM05", "starting_structure": "a measured one from the Crystallography Open Database"}, "values": {"lowest_optical_vibration_at_Γ_in_cm⁻¹": 70, "highest_vibration_at_Γ_without_the_longitudinal_shift_in_cm⁻¹": 442}, "notes_on_the_results": {"notes": ["Optical vibrations at Γ in cm⁻¹, each with the element that has the largest share of its kinetic energy: 70 (100% F), 113 (80% Mn), 153 (×2, 74% F), 208 (×2, 100% F), 217 (100% F), 243 (×2, 99% Mn), 249 (59% F), 292 (100% F), 292 (80% F), 329 (×2, 84% F), 442 (100% F). In a polar crystal these are the transverse frequencies.", "Each element's frequency in cm⁻¹, if one of its atoms moved in every primitive cell, all in step, with the other atoms held, as a root mean square over sites and directions: Mn 190 and F 249. That leaves out the forces between an atom and its own copies, the nearest 3.3 Å away, so an atom that moved alone could be far faster. The root mean square of all the frequencies at Γ, with the three acoustic ones as zero, is 231 cm⁻¹."]}, "run_times": {"this_calculation": ["VASP, AM05 forces in one displaced cell for Γ phonons, 5 runs (6 atoms, 180 k-points, spin-polarised): 49 to 84 s each on 16 vCPUs, summing to 5.1 min."]}}